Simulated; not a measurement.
{"series": "Exchange of hydroxide, oxide or water for H₄SiO₄, to give Si(IV) with n × silicate, at a net charge of 0", "what_changes": "the number of ligands, n", "about": "These values are gathered from the members' own records, and the series may have further members that aren't given here. A pair of members is compared in the methods that have both. The methods disagree on it if two put it in opposite orders, each by more than any stated margin, and it's otherwise too close to tell if one is within that margin. Signs are counted likewise. A percentage is null where the mean size is within the margin. Agreement between methods doesn't show that they're right.", "quantities": [{"quantity": "log₁₀ K of exchange, with 12 outer waters", "methods_and_checks": ["Single points in def2-TZVPD and SMD water, with any CCSD(T) in a local approximation (DLPNO) and near its basis limit, on B3LYP-D4's structures and vibrations of the lowest forms that a learned potential proposed, at 25 °C. Any CCSD(T) has ωB97M-V's outer waters. All methods share their arrangements, which scatter by about 6 kJ/mol a solute, so small differences between members may be chance. We found too few measured constants of this sort to check it. As a rough guide, this is the check of our binding constants. Against 553 binding constants that were measured, or follow from measured constants, ωB97M-V's values with 12 outer waters were 2.5 powers of ten off on average (50% of their mean size), with a mean error of +1.8."], "members": [{"member": "n = 1", "note": "[Si(OH)₄] + H₄SiO₄ ⇌ [Si(H₃SiO₄)(OH)₃] + H₂O. Its record lists a doubt.", "ωB97M-V": 1.0, "PBE0-D3(BJ)": 0.8, "r²SCAN-D4": -0.1, "CCSD(T)": 1.4}, {"member": "n = 2", "note": "[Si(H₃SiO₄)(OH)₃] + H₄SiO₄ ⇌ [Si(H₃SiO₄)₂(OH)₂] + H₂O. Its record lists a doubt.", "ωB97M-V": 1.0, "PBE0-D3(BJ)": 0.6, "r²SCAN-D4": 0.3, "CCSD(T)": 0.9}], "agreement": {"margin": 0.5, "all methods": {"on_each_member's_sign": {"agree": 0, "disagree": 0, "too_close_to_tell": 2}, "on_each_pair's_order": {"agree": 0, "disagree": 0, "too_close_to_tell": 1}}, "PBE0-D3(BJ) against ωB97M-V": {"on_each_member's_sign": {"agree": 2, "disagree": 0}, "on_each_pair's_order": {"agree": 0, "disagree": 0, "too_close_to_tell": 1}, "mean_difference": -0.3, "mean_absolute_difference_as_percent_of_the_mean_size": 30.0, "mean_absolute_difference_in_changes_between_members_as_percent_of_their_mean_size": null}, "r²SCAN-D4 against ωB97M-V": {"on_each_member's_sign": {"agree": 0, "disagree": 0, "too_close_to_tell": 2}, "on_each_pair's_order": {"agree": 0, "disagree": 0, "too_close_to_tell": 1}, "mean_difference": -0.9, "mean_absolute_difference_as_percent_of_the_mean_size": 90.0, "mean_absolute_difference_in_changes_between_members_as_percent_of_their_mean_size": null}, "CCSD(T) against ωB97M-V": {"on_each_member's_sign": {"agree": 2, "disagree": 0}, "on_each_pair's_order": {"agree": 0, "disagree": 0, "too_close_to_tell": 1}, "mean_difference": 0.15, "mean_absolute_difference_as_percent_of_the_mean_size": 25.0, "mean_absolute_difference_in_changes_between_members_as_percent_of_their_mean_size": null}}}, {"quantity": "log₁₀ K of exchange, with no outer waters", "methods_and_checks": ["Single points in def2-TZVPD and SMD water, with any CCSD(T) in a local approximation (DLPNO) and near its basis limit, on B3LYP-D4's structures and vibrations of the lowest forms that a learned potential proposed, at 25 °C. Each species' form was chosen by ωB97M-V, allowing for outer waters, and so needn't be its lowest without them, or in another method. We found too few measured constants of this sort to check it. As a rough guide, this is the check of our binding constants. Against 553 binding constants that were measured, or follow from measured constants, ωB97M-V's values with no outer waters were 9.3 powers of ten off on average (185% of their mean size), with a mean error of +9.3."], "members": [{"member": "n = 1", "note": "[Si(OH)₄] + H₄SiO₄ ⇌ [Si(H₃SiO₄)(OH)₃] + H₂O. Its record lists a doubt.", "ωB97M-V": 0.6, "PBE0-D3(BJ)": 0.6, "r²SCAN-D4": 0.5, "LC-ωPBE-D3(BJ)": 0.9, "CCSD(T)": 1.0}, {"member": "n = 2", "note": "[Si(H₃SiO₄)(OH)₃] + H₄SiO₄ ⇌ [Si(H₃SiO₄)₂(OH)₂] + H₂O. Its record lists a doubt.", "ωB97M-V": 1.1, "PBE0-D3(BJ)": 1.6, "r²SCAN-D4": 1.4, "LC-ωPBE-D3(BJ)": 1.4, "CCSD(T)": 1.0}], "agreement": {"margin": 0.5, "all methods": {"on_each_member's_sign": {"agree": 1, "disagree": 0, "too_close_to_tell": 1}, "on_each_pair's_order": {"agree": 0, "disagree": 0, "too_close_to_tell": 1}}, "PBE0-D3(BJ) against ωB97M-V": {"on_each_member's_sign": {"agree": 2, "disagree": 0}, "on_each_pair's_order": {"agree": 0, "disagree": 0, "too_close_to_tell": 1}, "mean_difference": 0.25, "mean_absolute_difference_as_percent_of_the_mean_size": 29.4, "mean_absolute_difference_in_changes_between_members_as_percent_of_their_mean_size": 100.0}, "r²SCAN-D4 against ωB97M-V": {"on_each_member's_sign": {"agree": 1, "disagree": 0, "too_close_to_tell": 1}, "on_each_pair's_order": {"agree": 0, "disagree": 0, "too_close_to_tell": 1}, "mean_difference": 0.1, "mean_absolute_difference_as_percent_of_the_mean_size": 23.5, "mean_absolute_difference_in_changes_between_members_as_percent_of_their_mean_size": 80.0}, "LC-ωPBE-D3(BJ) against ωB97M-V": {"on_each_member's_sign": {"agree": 2, "disagree": 0}, "on_each_pair's_order": {"agree": 0, "disagree": 0, "too_close_to_tell": 1}, "mean_difference": 0.3, "mean_absolute_difference_as_percent_of_the_mean_size": 35.3, "mean_absolute_difference_in_changes_between_members_as_percent_of_their_mean_size": 0.0}, "CCSD(T) against ωB97M-V": {"on_each_member's_sign": {"agree": 2, "disagree": 0}, "on_each_pair's_order": {"agree": 0, "disagree": 0, "too_close_to_tell": 1}, "mean_difference": 0.15, "mean_absolute_difference_as_percent_of_the_mean_size": 29.4, "mean_absolute_difference_in_changes_between_members_as_percent_of_their_mean_size": 100.0}}}, {"quantity": "the product's shortest bond from the centre to that ligand, in Å", "methods_and_checks": ["B3LYP-D4 in C-PCM water, with no outer waters. Each species' form was chosen by ωB97M-V, allowing for outer waters, and so needn't be its lowest without them, or in another method."], "members": [{"member": "n = 1", "note": "In [Si(H₃SiO₄)(OH)₃].", "B3LYP-D4": 1.619}, {"member": "n = 2", "note": "In [Si(H₃SiO₄)₂(OH)₂].", "B3LYP-D4": 1.626}]}]}